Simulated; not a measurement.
{"formula": "AgPdGaO4", "space_group": "Imma", "property": "electric field gradients and quadrupole couplings", "method": {"name": "r²SCAN", "program": "dft", "known_error": "In our tests on 74 crystals, 83 quadrupole couplings of various elements lay typically 10% from the measured ones, and within 25% four times in five, though small ones can be far off."}, "notes": ["The gradients are for atoms at rest. Vzz is the tensor's principal value of largest size. A coupling is the size of eQVzz/h, for the isotope's tabulated quadrupole moment Q (Stone, IAEA, INDC(NDS)-0833, 2021). A site's number counts its element's sites in the structure's order.", "The remaining notes are on the crystal's structure and ground state.", "r²SCAN puts Cu's and Ag's filled d levels too high, so such a compound's gap is typically 0.8 to 1.5 eV too narrow, and can close."], "values": {"sites": {"Ag": {"Vzz_1e21_V_per_m2": -2.92, "asymmetry": 0.15}, "Pd": {"Vzz_1e21_V_per_m2": null}, "Ga": {"Vzz_1e21_V_per_m2": -5.38, "asymmetry": 0.7, "Vzz_axis": "at 44° to its shortest bond (to O)", "isotope": "69Ga", "quadrupole_coupling_size_MHz": 22.3, "highest_NQR_line_MHz": 12.0}, "O1": {"Vzz_1e21_V_per_m2": 8.04, "asymmetry": 0.38, "isotope": "17O", "quadrupole_coupling_size_MHz": 4.97, "highest_NQR_line_MHz": 1.45}, "O2": {"Vzz_1e21_V_per_m2": -8.52, "asymmetry": 0.49, "isotope": "17O", "quadrupole_coupling_size_MHz": 5.27, "highest_NQR_line_MHz": 1.52}}}, "structure": {"cell": {"a": 6.026, "b": 6.33, "c": 8.724}, "sites": [["Ag", "4e", 0, 0.25, 0.6406], ["Pd", "4a", 0, 0, 0], ["Ga", "4c", 0.25, 0.25, 0.25], ["O", "8h", 0, 0.0462, 0.2313], ["O", "8i", 0.2132, 0.25, 0.0183]], "relaxed_in": "r²SCAN", "starting_structure": "a calculated one from the Alexandria database"}, "ground_state": {"method": "r²SCAN", "program": "dft", "energy_above_hull_meV_per_atom": 46, "magnetic_order": "none"}, "notes_on_the_results": {"notes": ["In 10²¹ V/m², Vzz comes out as −4.55 (asymmetry 0.16) at Pd. That isn't given as a value, since it's what is left of large parts that cancel, on which our codes have disagreed.", "By Löwdin's projections, Ga's p orbital along the axis of Vzz holds 0.46 electrons, and the two across it 0.42 each on average. These counts move charge from anions to cations, so they compare only between sites with like neighbours, and to about 0.03 electron. In our tests an imbalance of under 0.2 electron followed the gradient poorly."]}, "run_times": {"this_property": ["r²SCAN single point with electric field gradients (14 atoms, 6×6×6 k-mesh): 15 s on 4 vCPUs (AMD EPYC).", "r²SCAN single point (14 atoms, 6×6×6 k-mesh): 22 s on 4 vCPUs (AMD EPYC).", "Together these used 2.5 vCPU-minutes."]}}